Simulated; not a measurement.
{"formula": "SrSO4", "space_group": "P2_1/c", "property": "band gap", "method": {"name": "HSE06, without phonons or spin–orbit coupling, but for the values that name the coupling", "program": "dft"}, "structure": {"cell": {"a": 6.6, "b": 7.17, "c": 8.452, "beta": 127.11}, "sites": [["Sr", "4e", 0.179, 0.1614, 0.2797], ["S", "4e", 0.3062, 0.6658, 0.1943], ["O", "4e", 0.1272, 0.6732, 0.6246], ["O", "4e", 0.2059, 0.5151, 0.2484], ["O", "4e", 0.3179, 0.6107, 0.0311], ["O", "4e", 0.4338, 0.2168, 0.1355]], "relaxed_in": "r²SCAN", "starting_structure": "a guess, made by putting other elements into another crystal's structure, and relaxing or resizing it with learned potentials"}, "values": {"band_gap_eV": 8.02, "gap_type": "direct", "valence_top_at": "Γ", "conduction_bottom_at": "Γ", "least_direct_gap_eV": 8.02, "band_gap_with_spin_orbit_eV": 8.02}, "ground_state": {"method": "r²SCAN", "program": "dft", "energy_above_hull_meV_per_atom": 0, "band_gap_eV": 6.86, "magnetic_order": "none"}, "notes_on_the_results": {"notes": ["Spin–orbit coupling doesn't change the gap in r²SCAN on this structure, and so is taken not to change HSE06's."], "on_the_method": {"known_error": "In our tests on 19 crystals other than halides to which it gave over 6 eV, HSE06 missed the measured gap, mostly an edge of absorption, by 0.65 eV on average, and was usually too narrow."}}, "run_times": {"this_property": ["HSE06 single point with band energies (24 atoms, 3×3×3 k-mesh, bands at 8 k-points): 26 s on 16 vCPUs (AMD EPYC).", "r²SCAN+SOC single point with band energies (24 atoms, 36 k-points, with a search for the band edges over many further k-points): 21 s on 16 vCPUs (AMD EPYC).", "Together these used 13 vCPU-minutes.", "Of these, the runs added for a study of the band edges with spin–orbit coupling (methods run: r²SCAN+SOC) used 5.6 vCPU-minutes.", "A calculation may also rest on runs that weren't added for it."]}}